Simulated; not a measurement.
{"step": "Ru(chd)(CO)3* → Ru(cyclo[CH2CHCHCHCHCH])(CO)3* + H*", "abbreviations": {"chd": "1,3-cyclohexadiene, C6H8"}, "face": "CsCl-type RuSi(110)", "about": "Part of a network of reactions for the thermal atomic layer deposition of RuSi on itself. The slab was cut from the crystal at rev-vdW-DF2's lattice (a = 2.931 Å), and is 6.3 Å thick, with its lowest 50% of atoms held and Ru and Si outermost. In rev-vdW-DF2 it had the lowest surface energy of 8 endings of 5 low-index faces that aren't polar, each in its smallest cell, at chemical potentials midway between those of the film's equilibria with its two neighbouring solids. In rev-vdW-DF2's tests of this slab with Cl, CO and an adatom, a finer k-mesh than the energies' moved an energy of adsorption by up to 0.03 eV (1.5%), a wider cell (where the site was the same) by 0.02 eV (1.1%), and more held layers by 0.04 eV (2.2%), where the percentages are of those energies' mean size. The film is taken to be this form of the crystal, though it may grow in another, or be amorphous.", "method": "Plane-wave PAW DFT in our DFT code. rev-vdW-DF2 made the structures and vibrations, from starts that learned potentials proposed, and r²SCAN+rVV10, optB88-vdW and RPBE are single points on those structures. optB88-vdW is close kin to rev-vdW-DF2, so their agreement shows little, and RPBE has no dispersion, so it binds large fragments too weakly. A star marks what is adsorbed. Each fragment is alone in its cell on a clean face, where a film that grows is crowded and rough. Energies are electronic, with no zero-point energy unless they say so. The slab is Ru56Si56, with its lowest 56 atoms held, in a cell of 1.70 nm² by 27.5 Å, with a dipole correction. Its k-mesh is 2×2 shifted for structures and 3×3 for energies, which are extrapolated from a Gaussian smearing of 0.2 eV. Each energy had a search for lower electronic states. rev-vdW-DF2's also tested for a magnet, and the other methods have spin only where it found one. Wavenumbers are with the slab held still, so by the reduced mass the stretch of a bond to one of its atoms is too low, by up to about half where that atom is much the lighter. Reactants and products are each at their lowest found, and apart, from runs that aren't among those timed here. For a metal complex that any cycle doses, a whole silane, H2, O2, O3 and N2O, that is only among the forms in which it lands from the gas. Free molecules and solids were relaxed in rev-vdW-DF2 too, in cells and meshes of their own, and each method has one cutoff for them and the slab. Atoms count as bonded within 1.22 times the sum of their covalent radii plus 0.1 Å, and hollows of different stacking aren't told apart.", "search": "The learned potential PET-MAD began 18 scans and 40 guesses with the bonds half made, and refined the lowest, which it also tried at 24 other places. Another learned potential climbed from 32 copies of the lowest tops. A second search began from a low pose of Ru(chd)(CO)3* that DFT had relaxed, and DFT also tried pulling that apart. DFT tried 4 of the lowest paths, and a lower one may exist. Moves between sites and conformers are taken to be faster than the step. One calculator jumped between all these structures, which is the likely cause of any warning on its trajectory's energy.", "known_errors": ["Against 15 barriers of small molecules on Ru, Rh, Ir and NiAl, derived from measurements (three are those of functionals that match molecular beams, one of them RPBE), the mean absolute error was 0.41 eV (46% of the mean size) in rev-vdW-DF2, 0.50 (55%) in r²SCAN+rVV10, 0.35 (39%) in optB88-vdW and 0.16 (18%) in RPBE. On average rev-vdW-DF2 put the 7 from the gas 0.56 eV (77%) too low, the 5 splittings on the surface 0.29 eV (31%) too low and the 3 recombinations 0.28 eV (22%) too high. In rev-vdW-DF2, 29 differences between them of over 0.2 eV (0.87 on average) were 58% off, and 86% had the right sign. So rev-vdW-DF2 missed our pass mark (0.2 eV and 25%, with differences under 50% off and 85% right in sign). RPBE met it. Trends between faces are barely tested. No measured case had a halogen, a precursor or a large ligand, or was on Mo or a silicide.", "In all 26 whole reactions that were checked against tabulated enthalpies (of metal halides, carbonyls and RuO₄), all four methods put the way from the gaseous precursor to the film too far uphill, by a mean 1.6 to 1.9 eV a molecule (47% to 57% of the mean size). Their spread doesn't show this error, and how it's shared among the steps is unknown.", "A random 162 steps were searched again on PET-MAD alone, about three times as hard and from another seed. In rev-vdW-DF2 its top was over 0.1 eV lower (about 14% of a typical barrier) in 24, and that much higher in 11. Only 10 of the lower ones were converged saddles that lead to the products, and those were at most 0.5 eV lower.", "As a test of the program alone, VASP made r²SCAN+rVV10 single points on the same structures for 1099 steps of smaller fragments without spin. Its barriers differed from our DFT code's by a mean 0.004 eV (0.6% of their mean size), and by at most 0.03."], "outcome": "The top is a saddle that was converged on DFT's forces, with a negative curvature along its mode. DFT relaxations from its two sides gave the structures before and after it. Those could stop at 0.05 eV/Å, so either may be a shelf and no true minimum.", "top_above_the_reactants_eV": {"rev-vdW-DF2": 2.1, "r²SCAN+rVV10": 2.19, "optB88-vdW": 2.03, "RPBE": 1.27, "range": "0.92 eV, 48% of their mean size (0.16 eV without RPBE)"}, "top_above_the_free_molecule_eV": {"rev-vdW-DF2": 0.26, "r²SCAN+rVV10": 0.19, "optB88-vdW": 0.19, "RPBE": 1.37, "range": "1.18 eV, 235% of their mean size (0.07 eV without RPBE)", "signs": "agree"}, "reaction_energy_eV": {"rev-vdW-DF2": 0.03, "r²SCAN+rVV10": 0.04, "optB88-vdW": 0.16, "RPBE": 0.67, "range": "0.64 eV, 284% of their mean size (0.13 eV without RPBE)", "signs": "too near zero to tell"}, "rates": {"about": "By transition-state theory, at kT/h over the highest in free energy of the top and the two sides, with no tunnelling, diffusion or count of equivalent paths. Where two fragments meet, a constant is per site, and is to be multiplied by both coverages. The adsorbate's atoms vibrate harmonically on a rigid slab, with imaginary modes and those under 50 cm⁻¹ raised to that, which understates the entropy of what is loosely bound.", "°C": [200, 300, 400], "forward": {"rev-vdW-DF2_zero_point_change_to_the_top_eV": -0.18, "rev-vdW-DF2_prefactor_over_the_top_at_300_°C_per_s": "2.6e+14", "log10_rate_constant_per_s": {"rev-vdW-DF2": [-6.1, -2.4, 0.2], "r²SCAN+rVV10": [-7.2, -3.3, -0.6], "optB88-vdW": [-5.5, -1.9, 0.6], "RPBE": [2.6, 4.8, 6.3], "range": [9.8, 8.1, 6.9], "range_without_RPBE": [1.7, 1.4, 1.2]}}, "backward": {"rev-vdW-DF2_zero_point_change_to_the_top_eV": 0.03, "rev-vdW-DF2_prefactor_over_the_top_at_300_°C_per_s": "7.2e+14", "log10_rate_constant_per_s": {"rev-vdW-DF2": [-7.5, -3.5, -0.8], "r²SCAN+rVV10": [-8.4, -4.3, -1.4], "optB88-vdW": [-5.5, -1.9, 0.6], "RPBE": [8.1, 9.3, 10.1], "range": [16.5, 13.6, 11.5], "range_without_RPBE": [2.9, 2.4, 2.0]}}, "from_the_gas": {"about": "Of an ideal gas that is trapped at every collision, and then either leaves or takes this step, on 15 sites a nm².", "collisions_per_site_and_s_at_10_Pa": [5000.0, 4500.0, 4200.0], "log10_chance_per_collision": {"rev-vdW-DF2": [-6.3, -5.9, -5.5], "r²SCAN+rVV10": [-5.6, -5.3, -5.0], "optB88-vdW": [-5.6, -5.3, -5.0], "RPBE": [-18.2, -15.7, -13.9], "range": [12.6, 10.4, 8.9], "range_without_RPBE": [0.7, 0.6, 0.5]}}}, "in_rev-vdW-DF2": {"apart": {"Ru(chd)(CO)3*": "Ru to 2 Ru; C to 1 Ru (×2)", "Ru(cyclo[CH2CHCHCHCHCH])(CO)3*": "Ru to 2 Ru and 1 Si; C to 1 Ru (×6)", "H*": "H to 1 Ru"}, "along_the_path": {"before": {"eV_against_the_top_on_the_structures_mesh": -0.87, "parting_C11–H12_Å": 1.14, "bonded": "no bond to the slab"}, "top": {"eV_against_the_top_on_the_structures_mesh": 0.0, "parting_C11–H12_Å": 2.14, "bonded": "H to 1 Ru"}, "after": {"eV_against_the_top_on_the_structures_mesh": -0.09, "parting_C11–H12_Å": 2.94, "bonded": "H to 1 Ru"}}, "at_the_top": {"bonds_to_the_slab_Å": {"H12–Ru(s)": [1.66]}, "own_bonds_Å": {"Ru1–C2": 2.24, "Ru1–C4": 2.25, "C2–C4": 1.42, "Ru1–C6": 2.29, "C4–C6": 1.42, "C6–C8": 1.51, "C8–C11": 1.5, "Ru1–C14": 2.33, "C2–C14": 1.44, "C11–C14": 1.4, "Ru1–C16": 1.92, "C16–O17": 1.15, "Ru1–C18": 1.94, "C18–O19": 1.15, "Ru1–C20": 1.9, "C20–O21": 1.15}, "bader_charge_e": 0.31, "bader_charges_e": {"Ru1": 0.81, "C2": -0.11, "C4": -0.07, "C6": -0.12, "C8": 0.06, "C11": -0.04, "C14": -0.08, "C16": 0.95, "O17": -1.09, "C18": 0.94, "O19": -1.1, "C20": 0.96, "O21": -1.09}, "work_function_eV": {"clean": 5.13, "with_it": 4.12}, "d_band_centre_of_the_bonded_atoms_when_clean_eV": -1.32, "largest_move_of_a_slab_atom_Å": 0.08, "wavenumbers_cm-1": "106i 16 18 26 40 44 54 73 73 81 87 112 117 263 304 312 350 358 402 421 428 434 439 461 489 512 518 536 542 566 580 754 814 831 870 901 921 944 965 981 1010 1072 1127 1144 1151 1292 1309 1391 1396 1418 1425 1487 1699 1996 2000 2053 2649 2990 3078 3080 3088 3107 3114", "structure_Å": "Ru1 0.00 0.00 5.28; C2 0.00 0.75 3.17; H3 -0.20 1.78 2.89; C4 -1.06 -0.20 3.31; H5 -2.10 0.13 3.22; C6 -0.73 -1.52 3.73; H7 -1.55 -2.19 3.97; C8 0.59 -2.12 3.30; H9 0.54 -2.46 2.23; H10 0.81 -3.02 3.89; C11 1.65 -1.08 3.48; H12 2.60 -1.27 1.57; H13 2.66 -1.37 3.76; C14 1.34 0.28 3.40; H15 2.15 1.01 3.43; C16 0.87 1.47 6.15; O17 1.41 2.35 6.66; C18 0.54 -1.39 6.51; O19 0.79 -2.23 7.25; C20 -1.63 0.41 6.15; O21 -2.61 0.66 6.70; Ru(s) 2.64 -1.31 -0.09"}}, "notes": ["Ru(chd)(CO)3* is taken as it lands from the gas, with no full bond from its Ru to the slab. A form with one may be much lower, and may be the one in which it lands on another face.", "Whatever has over nine atoms other than H is in a wider cell than the rest. Each energy is taken against its own cell's clean slab.", "In RPBE the reactant lies above the free molecule at this structure, so that method's rates here mean little."], "doubts": ["Some of these results are doubtful; see the notes after them."], "notes_on_the_results": {"doubts": ["Ru(cyclo[CH2CHCHCHCHCH])(CO)3* has a ring that lies on the slab, and holds its Ru by only one carbon, so it's well on the way to splitting."]}, "run_times": ["a search for a fragment's poses with the learned potential PET-MAD (133 atoms): 1,511 s on 16 vCPUs (AMD EPYC).", "a search for a step's saddles with the learned potential PET-MAD, 2 runs (133 atoms): 1,606 to 2,482 s each on 16 vCPUs (AMD EPYC).", "rev-vdW-DF2 search for a saddle and its ends in our DFT code, with the learned potential PET-MAD choosing the steps, 4 runs (133 atoms): 1,184 to 4,059 s each on 16 vCPUs (AMD EPYC, Intel Xeon).", "rev-vdW-DF2 relaxation of a slab in our DFT code (112 atoms): 51 s on 16 vCPUs (AMD EPYC).", "rev-vdW-DF2 single point on a slab in our DFT code, with a search for lower electronic states, 3 runs (112 to 133 atoms): 35 to 1,436 s each on 16 vCPUs (AMD EPYC, Intel Xeon).", "r²SCAN+rVV10 single point on a slab in our DFT code, with a search for lower electronic states, 2 runs (112 to 133 atoms): 280 to 307 s each on 16 vCPUs (AMD EPYC).", "optB88-vdW single point on a slab in our DFT code, with a search for lower electronic states, 2 runs (112 to 133 atoms): 97 to 179 s each on 16 vCPUs (AMD EPYC, Intel Xeon).", "RPBE single point on a slab in our DFT code, with a search for lower electronic states, 2 runs (112 to 133 atoms): 56 to 90 s each on 16 vCPUs (AMD EPYC).", "searches for saddles and their ends with a learned potential, and not DFT (133 atoms): 31 s on one shared H100.", "rev-vdW-DF2 force constants of an adsorbate by finite differences in our DFT code, 4 runs (133 atoms): 1,383 to 3,140 s each on 16 vCPUs (AMD EPYC, Intel Xeon)."]}